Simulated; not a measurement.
{"formula": "Cs2SiTeSeS", "space_group": "C2/m", "property": "Bader charges", "method": {"name": "r²SCAN+rVV10, with Bader's analysis of the density", "program": "our DFT code", "known_error": "In our tests on over 100 crystals, our DFT code's and VASP's mean charges of an element differed by 0.01 e in the median, and by about 0.3 e at most, in perchlorates, where our DFT code's match a calculation with all the electrons."}, "notes": ["A Bader charge is not an oxidation state: in a salt it's usually smaller, and in an alloy it also counts how the atoms share the space.", "Our own script averages the atoms' charges, and gives any maximum of the density on a bond between two like atoms of a non-metal or metalloid to those atoms.", "The values leave out spin–orbit coupling.", "The remaining notes are on the crystal's structure and ground state.", "The gap in r²SCAN+rVV10 is typically 20 to 30% too narrow, by our tests."], "values": {"mean_charges_e": {"Cs": 0.8, "Si": 2.05, "Te": -0.91, "Se": -1.31, "S": -1.42}, "mean_basin_volumes_Å3": {"Cs": 40.4, "Si": 9.7, "Te": 53.9, "Se": 45.3, "S": 35.4}}, "structure": {"cell": {"a": 14.337, "b": 7.462, "c": 10.427, "beta": 126.07}, "sites": [["Cs", "4i", 0.0716, 0, 0.3494], ["Cs", "4i", 0.2699, 0, 0.1609], ["Si", "4i", 0.3929, 0, 0.8323], ["Te", "4i", 0.4024, 0, 0.6045], ["Se", "4i", 0.2174, 0, 0.7749], ["S", "4g", 0, 0.2827, 0]], "relaxed_in": "r²SCAN+rVV10", "starting_structure": "a calculated one from the Open Quantum Materials Database"}, "ground_state": {"method": "r²SCAN+rVV10", "program": "our DFT code", "energy_above_hull_meV_per_atom": 1, "magnetic_order": "none"}, "run_times": {"this_property": ["Our DFT code, r²SCAN+rVV10 single point with Bader charges (12 atoms, 96 k-points): 24 s on 16 vCPUs (Intel Xeon)."]}}